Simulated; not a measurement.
{"formula": "Cu2Au7", "space_group": "P-62m", "property": "optical response and colour of a metal", "method": {"name": "r²SCAN", "program": "dft", "known_error": "In our tests on 21 metals, its reflectance near 633 nm missed the measured one by 4 percentage points in the median, but by 19 to 28 in copper, TiN and AuAl₂, and in an earlier test by 38 in VN."}, "notes": ["The spectrum is that of independent particles, without local fields or spin–orbit coupling. The free electrons' damping isn't calculated, but taken as 0.1 eV. The transitions between bands are smeared by 0.1 eV, and their lifetimes, which would smooth peaks and dips, are left out.", "A reflectance is a flat surface's at normal incidence, and the colour is that of its mirror reflection in daylight. They and ε are means over polarisations. The film is free-standing and has that mean ε, and the sunlight is AM1.5G. The sphere is far smaller than the wavelength, and a value for a range is a mean over photon energy.", "r²SCAN puts the filled d bands of Cu and Au too high, so any transitions from them begin too low, in a true metal by some tenths of an eV.", "The lowest plasmon is taken as the first energy at which ε₁ rises through zero with an ε₂ under 2, or under 5 if that zero is sharp."], "caution": "The crystal's structure or ground state is in some doubt; see the notes after the results.", "values": {"unscreened_plasma_energy_of_free_electrons_eV": 7.26, "least_unscreened_plasma_energy_over_polarisations_eV": 6.71, "polarisation_of_plasmon_and_onset": "along c", "lowest_plasmon_eV": null, "interband_onset_eV": null, "reflectance_percent": {"450 nm": 53, "550 nm": 61, "633 nm": 69, "650 nm": 72}, "permittivity_at_633_nm": {"ε1": -9.1, "ε2": 8.1}, "interband_ε2": {"0.5 eV": 101, "0.75 eV": 54, "1 eV": 19, "1.25 eV": 8.9, "1.5 eV": 5.4, "2 eV": 7.8, "3 eV": 7.6, "5 eV": 4.7}, "plasmonic_quality_−ε1/ε2_at_633_nm": 1.1, "colour_CIELAB": {"L*": 83, "a*": 2, "b*": 8, "C*": 8}, "sunlight_absorbed_by_an_opaque_piece_percent": 23, "daylight_through_a_10_nm_film_percent": 40, "width_of_hyperbolic_range_eV": 0.0, "absorption_of_a_small_sphere_in_water_um2_per_um3": {"400 to 700 nm": 28, "700 to 1350 nm": 1.9}, "mean_interband_ε2_from_800_to_2500_nm": 33}, "structure": {"cell": {"a": 7.75, "c": 2.842}, "sites": [["Cu", "2c", "1/3", "2/3", 0], ["Au", "1b", 0, 0, 0.5], ["Au", "3f", 0.3155, 0, 0], ["Au", "3g", 0.6303, 0, 0.5]], "relaxed_in": "r²SCAN", "starting_structure": "a calculated one from the Alexandria database"}, "ground_state": {"method": "r²SCAN", "program": "dft", "energy_above_hull_meV_per_atom": 45, "magnetic_order": "none"}, "notes_on_the_results": {"notes": ["The free electrons' plasma energy is 7.26 eV (6.7 across c and 8.2 along c). The plasmon is given for light polarised along c, where the crystal conducts best. That polarisation's ε₁ first rises through zero at 5.21 eV, but with an ε₂ of 4.2 that is too damped to count as a plasmon. With such a loss a zero counts only if its width is under a fifth of its energy, and this one's width is 3.73 eV. That polarisation has no plasmon up to 23 eV.", "Up to 8 eV, the mean ε₂ of the transitions between bands has a local peak of 8.7 at 2.2 eV. For light polarised along c, the ε₂ of the transitions between bands is already over 1 at 0.3 eV, the lowest energy that is looked at, so no onset is given.", "At 633 nm, depending on the polarisation, it reflects 66% across c and 75% along c, a contrast of 9 points.", "The absorption of a small sphere of it in water has no strong, clear peak between 0.5 and 5 eV, but rises to 79 μm² per μm³ by 5 eV. The sphere's plasmon needs ε₁ near −3.5 and a small ε₂.", "From 5.22 eV to 5.43 eV, ε₁ is negative for one polarisation and positive for another. But to count as hyperbolic it has to be larger in size than ε₂ in both, and no such range is 0.05 eV wide. Within that stretch it comes nearest at 5.30 eV, where ε is −0.17 + 4.3i across c and 0.17 + 4.2i along c.", "The remaining notes are on the crystal's structure and ground state.", "Another structure of this formula, one from Alexandria in space group P-31m, lies 16 meV per atom below the crystal."]}, "run_times": {"this_property": ["r²SCAN single point with independent-particle optics (9 atoms, 540 k-points, 133 bands, k·p interpolation between the k-points): 2.1 min on 4 vCPUs (Intel Xeon)."]}}